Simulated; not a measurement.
{"material": "amorphous SiO₂/largely crystalline HfO₂ with an oxide layer of Ca", "family": "dipole layers between amorphous silica and largely crystalline hafnia", "design": {"dopant": "Ca", "codopant": null, "share": 50}, "added_cations_1e14_per_cm2": {"Ca": 7.26}, "method": "Learned potentials made this structure. NEP89 quenched the two films, and PET-MAD relaxed them, and then, with every mass set to 25 u, melted the middle of the stack at 5000 K, held it at 3200 K for 4.5 ps, cooled it to 1400 K in 9 ps and then to 100 K, and relaxed it. r²SCAN at 500 eV (PAW, Γ point, dipole correction) then relaxed it for up to 12 steps, towards 0.12 eV/Å. Atoms tagged 0 stayed where the potentials put them, and those tagged 2 moved as one body. The undoped stacks' and crystalline oxides' values were calculated beforehand in the DFT code, with the same PAW files. A threshold shift is the vacuum step of a blank, which is the same stack with a layer of HfO₂, less this stack's.", "check_against_measurements": "This method missed its check: for six elements, differences between mean shifts were 0.32 V off, where 0.25 was allowed and predicting no change gives 0.44. That supports a large change's direction, and not its size. The other quantities are unchecked. No measured shift was compared for Ca.", "limits": "There is no silicon channel, gate metal or fixed charge, and the layer was put at the interface by hand. The potentials have no explicit long-range electrostatics. PET-MAD's energies favour large dipoles more than r²SCAN's do, so it probably exaggerates differences between layers. The slab's free faces can set its gap. The melt's height is fixed by an assumed volume for each oxide, which the added thickness mostly repeats.", "note": "This is one small glass. Its step scatters from glass to glass by 0.6 to 1.2 V, depending on the layer, so only the mean of many is a prediction. A state's shares are as the DFT code divides it among the atoms, and another division would give other shares.", "zero_of_the_shifts": "The blank only adds HfO₂ to HfO₂, which should shift nothing, yet its vacuum step lies 0.26 ± 0.05 V from that of the stack with no layer, for an unknown cause. So the zero of these shifts is unsure by about that much, and those from the blank were mostly more negative than the measured ones.", "threshold_shift_of_all_cells_V": {"mean": -0.842, "standard_error": 0.079, "cells": 128, "mean_from_the_stack_with_no_layer": -0.578}, "r2SCAN": {"vacuum_step_hafnia_less_silica_eV": 0.218, "slab_gap_eV": 4.182, "highest_filled_state_shares": {"O": 0.96, "Si": 0.01, "Hf": 0.02, "Ca": 0.01}, "lowest_empty_state_shares": {"O": 0.69, "Si": 0.26, "Hf": 0.0, "Ca": 0.05}, "threshold_shift_V": -1.762, "largest_force_left_eV_per_angstrom": 0.636, "dopants": {"Ca": {"effective_coordination_number": 4.96, "oxygen_bond_angstrom": 2.368, "share_of_its_oxygens_on_Si": 0.78, "share_of_its_oxygens_on_Hf": 0.28}}, "Si_O_Si_bridges": 41, "oxygens_on_one_Si": 15, "O_O_bonds": 0}, "structure_from_the_learned_potentials": {"cell_angstrom": [10.5, 10.5, 29.0], "elements": "O Si Si Si O O O Si O O O O O O O Si O O Si Si O O Si O O Si O O Si O Si O Si O Si O O O Si O O O O O Si Si O O O Si O O O O Si O O Si O O O O O Si O Si O Si Si Si O O O O O Hf O Hf O O Hf Hf Hf Hf Hf O O O Hf O O O O Hf O Hf O O O O O O O O O O O O O Hf O Hf Hf O Hf Hf O O O O Hf Hf O O O Hf O O Hf O Hf Hf Hf O O O Hf O O O O Hf O O O Ca O Ca Ca O Ca Ca O O O Ca Ca O O Ca", "tags": "1110101001101010110001001000111010000111111011110110101010000101001110101111211111112121212222212212122212221221222111112111222111222211221221211111111111111111", "positions_angstrom": [[3.312, 5.092, 12.567], [7.67, 9.654, 10.288], [3.791, 5.967, 11.304], [6.634, 8.382, 7.628], [4.485, 2.335, 16.362], [3.826, 2.789, 8.943], [7.598, 2.36, 13.28], [9.465, 2.589, 8.396], [0.504, 2.255, 7.932], [4.131, 9.563, 11.097], [3.333, 5.16, 9.949], [0.215, 10.23, 7.889], [9.206, 9.074, 10.254], [9.564, 5.928, 6.208], [5.816, 0.558, 12.378], [0.152, 10.073, 6.254], [0.412, 2.015, 12.461], [6.829, 3.846, 11.305], [8.408, 1.641, 5.959], [4.251, 2.934, 7.403], [5.741, 6.997, 7.63], [3.449, 4.454, 14.824], [5.97, 5.375, 7.551], [7.142, 5.053, 6.487], [8.022, 6.095, 10.63], [5.689, 0.572, 6.221], [8.088, 7.968, 7.085], [10.138, 7.206, 8.519], [0.5, 2.204, 10.934], [10.461, 8.011, 17.77], [6.67, 5.295, 10.524], [8.391, 1.663, 7.594], [3.108, 3.578, 10.243], [6.766, 9.087, 9.07], [2.854, 0.858, 6.267], [1.548, 0.157, 5.595], [4.211, 0.313, 5.551], [1.171, 0.958, 10.102], [2.599, 8.89, 11.377], [3.546, 2.166, 13.839], [5.41, 6.104, 11.158], [7.708, 5.177, 13.531], [1.479, 3.48, 10.407], [4.683, 4.481, 7.104], [10.02, 9.085, 16.467], [5.409, 9.447, 12.176], [3.028, 7.326, 11.473], [9.619, 2.679, 10.032], [3.076, 2.492, 6.342], [4.332, 1.36, 15.075], [10.437, 6.988, 11.176], [6.43, 4.784, 8.987], [1.472, 8.829, 10.102], [9.149, 4.119, 7.999], [10.497, 8.101, 10.027], [2.651, 0.53, 7.877], [6.852, 8.869, 11.522], [9.586, 7.378, 6.985], [9.504, 0.503, 5.56], [8.792, 3.213, 5.56], [6.974, 1.133, 5.37], [3.925, 2.993, 11.508], [6.045, 9.573, 6.715], [3.873, 3.713, 13.313], [5.433, 1.809, 7.258], [8.686, 4.574, 6.505], [7.588, 0.715, 10.29], [6.962, 0.874, 13.579], [7.037, 3.85, 12.964], [1.196, 0.878, 8.511], [5.93, 0.99, 14.855], [10.424, 8.464, 6.088], [8.395, 2.714, 20.015], [2.892, 3.024, 18.126], [1.335, 2.624, 19.997], [1.571, 6.703, 18.175], [10.141, 1.329, 21.814], [3.283, 4.286, 19.607], [4.866, 8.032, 19.923], [8.609, 5.155, 19.23], [4.968, 1.548, 18.233], [10.162, 3.939, 19.567], [10.09, 9.218, 19.512], [6.626, 9.379, 19.501], [6.641, 5.108, 23.203], [1.339, 5.221, 19.549], [4.893, 9.06, 23.567], [4.856, 2.792, 19.879], [4.893, 7.692, 22.097], [3.08, 8.075, 17.983], [3.137, 3.858, 21.617], [6.641, 6.576, 21.808], [10.145, 3.857, 21.62], [10.141, 5.107, 23.206], [3.139, 1.328, 21.812], [8.337, 1.436, 18.36], [4.888, 3.811, 23.568], [1.394, 9.057, 23.569], [0.74, 9.324, 15.489], [10.14, 6.576, 21.813], [4.936, 0.042, 19.735], [1.393, 3.81, 23.58], [1.39, 1.0, 23.63], [8.391, 1.003, 23.628], [6.512, 8.2, 17.918], [8.388, 6.255, 23.627], [6.648, 3.856, 21.62], [4.892, 1.001, 23.622], [4.893, 7.212, 16.036], [4.892, 2.442, 22.096], [6.649, 9.105, 21.614], [2.337, 4.006, 16.379], [1.39, 7.692, 22.094], [1.39, 6.253, 23.627], [8.392, 7.694, 22.095], [1.442, 1.532, 18.145], [6.633, 0.313, 17.841], [0.932, 5.4, 16.743], [8.428, 0.036, 19.764], [1.332, 7.92, 19.969], [10.141, 10.354, 23.2], [3.151, 9.456, 19.481], [1.442, 2.239, 16.174], [9.762, 10.404, 17.524], [3.143, 6.577, 21.812], [6.644, 10.357, 23.199], [10.143, 9.106, 21.613], [8.42, 7.997, 19.908], [6.744, 4.28, 19.363], [1.232, 10.439, 19.479], [1.39, 2.444, 22.104], [8.393, 2.446, 22.101], [3.14, 10.353, 23.199], [8.396, 3.811, 23.578], [3.198, 0.451, 18.039], [10.05, 2.573, 18.07], [3.14, 5.106, 23.204], [6.645, 1.328, 21.809], [3.495, 0.026, 15.227], [4.893, 6.254, 23.63], [8.395, 9.06, 23.57], [4.943, 6.892, 18.056], [3.14, 9.105, 21.612], [6.433, 5.466, 17.628], [7.903, 10.159, 13.889], [10.009, 5.179, 10.07], [2.036, 9.419, 12.756], [1.366, 0.677, 14.148], [5.644, 5.21, 15.451], [5.502, 3.873, 13.538], [5.762, 1.838, 10.482], [3.174, 8.438, 14.739], [6.778, 2.783, 18.036], [3.296, 5.482, 17.784], [5.145, 8.661, 13.524], [6.507, 9.147, 15.619], [8.43, 7.298, 12.528], [8.653, 8.373, 16.007], [4.988, 5.358, 19.704], [8.313, 6.847, 17.746]]}, "structure_after_r2SCAN": {"cell_angstrom": [10.5, 10.5, 29.0], "elements": "O Si Si Si O O O Si O O O O O O O Si O O Si Si O O Si O O Si O O Si O Si O Si O Si O O O Si O O O O O Si Si O O O Si O O O O Si O O Si O O O O O Si O Si O Si Si Si O O O O O Hf O Hf O O Hf Hf Hf Hf Hf O O O Hf O O O O Hf O Hf O O O O O O O O O O O O O Hf O Hf Hf O Hf Hf O O O O Hf Hf O O O Hf O O Hf O Hf Hf Hf O O O Hf O O O O Hf O O O Ca O Ca Ca O Ca Ca O O O Ca Ca O O Ca", "tags": "1110101001101010110001001000111010000111111011110110101010000101001110101111211111112121212222212212122212221221222111112111222111222211221221211111111111111111", "positions_angstrom": [[3.604, 5.019, 12.571], [7.696, 9.641, 10.281], [3.824, 5.951, 11.302], [6.634, 8.382, 7.628], [3.799, 2.083, 16.146], [3.826, 2.789, 8.943], [7.397, 2.271, 13.254], [9.465, 2.589, 8.396], [0.504, 2.255, 7.932], [4.106, 9.438, 10.978], [3.312, 5.128, 9.968], [0.215, 10.23, 7.889], [9.243, 9.128, 10.175], [9.564, 5.928, 6.208], [5.655, 0.422, 12.36], [0.152, 10.073, 6.254], [0.331, 2.051, 12.43], [6.444, 3.821, 11.361], [8.408, 1.641, 5.959], [4.251, 2.934, 7.403], [5.741, 6.997, 7.63], [2.756, 4.02, 14.469], [5.97, 5.375, 7.551], [7.142, 5.053, 6.487], [7.982, 5.916, 10.88], [5.689, 0.572, 6.221], [8.088, 7.968, 7.085], [10.138, 7.206, 8.519], [0.442, 2.2, 10.903], [9.696, 7.652, 17.408], [6.599, 5.263, 10.558], [8.391, 1.663, 7.594], [2.988, 3.564, 10.179], [6.766, 9.087, 9.07], [2.854, 0.858, 6.267], [1.548, 0.157, 5.595], [4.211, 0.313, 5.551], [1.178, 0.969, 10.101], [2.557, 8.82, 11.258], [3.224, 1.74, 13.618], [5.395, 6.262, 10.992], [7.046, 5.078, 13.695], [1.361, 3.514, 10.326], [4.683, 4.481, 7.104], [9.267, 8.724, 16.102], [5.366, 9.309, 12.072], [2.955, 7.252, 11.524], [9.551, 2.61, 10.022], [3.076, 2.492, 6.342], [4.002, 1.076, 14.904], [10.515, 6.993, 11.111], [6.43, 4.784, 8.987], [1.501, 8.8, 9.963], [9.149, 4.119, 7.999], [10.499, 8.09, 9.982], [2.651, 0.53, 7.877], [6.865, 8.841, 11.493], [9.586, 7.378, 6.985], [9.504, 0.503, 5.56], [8.792, 3.213, 5.56], [6.974, 1.133, 5.37], [3.609, 2.822, 11.46], [6.045, 9.573, 6.715], [3.549, 3.35, 13.127], [5.433, 1.809, 7.258], [8.686, 4.574, 6.505], [7.518, 0.698, 10.321], [6.739, 0.798, 13.604], [6.637, 3.699, 13.026], [1.196, 0.878, 8.511], [5.653, 0.941, 14.825], [10.424, 8.464, 6.088], [7.623, 2.397, 19.718], [2.157, 2.698, 17.875], [0.534, 2.295, 19.7], [0.813, 6.359, 17.812], [9.348, 1.025, 21.516], [2.528, 4.006, 19.327], [4.088, 7.728, 19.605], [7.858, 4.814, 18.897], [4.168, 1.235, 18.024], [9.388, 3.58, 19.27], [9.284, 8.854, 19.195], [5.842, 9.07, 19.225], [5.848, 4.804, 22.904], [0.555, 4.883, 19.177], [4.099, 8.756, 23.268], [4.072, 2.51, 19.62], [4.1, 7.388, 21.798], [2.318, 7.736, 17.679], [2.344, 3.554, 21.318], [5.848, 6.272, 21.51], [9.351, 3.553, 21.321], [9.348, 4.803, 22.907], [2.346, 1.024, 21.513], [7.543, 1.104, 18.071], [4.095, 3.507, 23.269], [0.601, 8.753, 23.27], [0.061, 9.112, 15.254], [9.347, 6.272, 21.514], [4.137, -0.272, 19.48], [0.6, 3.506, 23.281], [0.597, 0.696, 23.331], [7.598, 0.699, 23.33], [5.801, 7.881, 17.63], [7.594, 5.951, 23.328], [5.855, 3.552, 21.321], [4.099, 0.697, 23.323], [4.187, 6.93, 15.753], [4.098, 2.138, 21.797], [5.855, 8.801, 21.315], [1.688, 3.654, 16.079], [0.597, 7.388, 21.795], [0.597, 5.949, 23.328], [7.599, 7.39, 21.796], [0.702, 1.235, 17.872], [5.822, -0.019, 17.586], [0.268, 5.045, 16.363], [7.643, -0.279, 19.49], [0.549, 7.603, 19.645], [9.348, 10.05, 22.901], [2.337, 9.115, 19.173], [0.788, 1.889, 15.888], [8.742, 9.918, 17.165], [2.35, 6.273, 21.514], [5.85, 10.053, 22.9], [9.35, 8.802, 21.314], [7.638, 7.656, 19.6], [5.984, 3.961, 19.088], [0.394, 10.107, 19.088], [0.597, 2.14, 21.804], [7.6, 2.142, 21.802], [2.347, 10.049, 22.9], [7.603, 3.507, 23.279], [2.422, 0.127, 17.764], [9.28, 2.181, 17.761], [2.347, 4.802, 22.905], [5.852, 1.024, 21.51], [3.443, -0.401, 15.122], [4.1, 5.95, 23.331], [7.601, 8.756, 23.271], [4.194, 6.59, 17.777], [2.347, 8.801, 21.313], [5.669, 5.154, 17.348], [7.649, 10.075, 13.956], [9.932, 5.198, 10.195], [1.933, 9.391, 12.593], [0.987, 0.448, 14.009], [4.986, 4.994, 15.19], [5.144, 3.343, 13.59], [5.635, 1.725, 10.498], [2.861, 8.123, 14.367], [5.99, 2.448, 17.797], [2.58, 5.151, 17.476], [5.121, 8.378, 13.339], [5.857, 9.035, 15.564], [7.733, 7.361, 13.093], [8.036, 7.84, 15.46], [4.232, 5.07, 19.432], [7.562, 6.485, 17.447]]}, "run_times": ["melt and quench of 2 cells with the learned potential PET-MAD, 64 runs (160 atoms): 2,224 to 5,007 s each on 4 vCPUs (AMD EPYC, Intel Xeon).", "r²SCAN relaxation, 128 runs (160 atoms): 94 to 841 s each on 16 vCPUs (AMD EPYC, Intel Xeon).", "HSE06 single point, 4 runs (160 atoms): 440 to 697 s each on 16 vCPUs (AMD EPYC, Intel Xeon)."]}